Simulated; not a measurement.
{"formula": "C4H12FeN10S4", "space_group": "P-1", "property": "refractive index and optical absorption", "method": {"name": "r²SCAN+rVV10 by independent particles, moved to HSE06's gap, without excitons, local fields, phonons or spin–orbit coupling", "program": "dft"}, "notes": ["The onsets rest on HSE06's gap, which is too narrow in such crystals, and leave out excitons, which lower a real edge and so take back much of that error, or reverse it. In our two tests, that gap lay 0.3 and 0.4 eV above the measured edge of absorption.", "Coordinates of k are in the reciprocal axes of the conventional cell.", "The remaining notes are on the crystal's structure and ground state.", "In a crystal of molecules, the gap in r²SCAN+rVV10 was typically 35 to 45% narrower than by G₀W₀ in our tests."], "caution": "Some of these results are doubtful; see the notes after them.", "structure": {"cell": {"a": 5.164, "b": 7.783, "c": 8.396, "alpha": 78.96, "beta": 84.48, "gamma": 87.22}, "sites": [["Fe", "1a", 0, 0, 0], ["C", "2i", 0.1123, 0.8588, 0.6867], ["C", "2i", 0.3419, 0.6882, 0.1515], ["N", "2i", 0.0695, 0.6737, 0.5008], ["N", "2i", 0.093, 0.2207, 0.2293], ["N", "2i", 0.1986, 0.1728, 0.0818], ["N", "2i", 0.1951, 0.8102, 0.5458], ["N", "2i", 0.2143, 0.8103, 0.0965], ["H", "2i", -0.015, 0.7219, 0.3958], ["H", "2i", 0.1811, 0.3166, 0.2706], ["H", "2i", 0.2054, 0.58, 0.4784], ["H", "2i", 0.2126, 0.286, -0.0038], ["H", "2i", 0.3556, 0.864, 0.4787], ["H", "2i", 0.3851, 0.1269, 0.1006], ["S", "2i", 0.2612, 0.0185, 0.7558], ["S", "2i", 0.4682, 0.4748, 0.7725]], "relaxed_in": "r²SCAN+rVV10", "starting_structure": "a measured one from the Crystallography Open Database"}, "values": {"refractive_index_at_long_wavelengths": 1.87, "electronic_permittivity": 3.51, "refractive_index_at_589_nm": 1.92, "refractive_index_at_589_nm_by_polarisation": {"at 32° from a": 1.82, "at 12° from c": 1.88, "at 39° from b": 2.04}, "birefringence_at_long_wavelengths": 0.191, "birefringence_at_589_nm": 0.216, "abbe_number": 29, "onset_of_direct_absorption_at_1_per_μm_eV": 4.44, "onset_above_band_gap_eV": 0.55, "onset_of_direct_absorption_at_10_per_μm_eV": 5.0, "direct_absorption_at_589_nm_per_μm": 0, "efficiency_of_an_ideal_solar_cell_0.5_μm_thick_by_direct_absorption_percent": 0.0}, "ground_state": {"method": "r²SCAN+rVV10", "program": "dft", "energy_above_hull_meV_per_atom": 222, "magnetic_order": "none"}, "notes_on_the_results": {"notes": ["The shift to HSE06's gap, of 1.82 eV, is probably set by d or f levels. It would then be false for the other transitions, and this spectrum far from the real one.", "Every transition is moved up by 1.82 eV, which makes the least direct gap 3.90 eV, as in HSE06. That is also its band gap.", "The transition across r²SCAN+rVV10's least direct gap, at the zone-boundary point k = (0.5, 0.5, 0.5), is forbidden or nearly so: its Kane energy 2|p|²/m is under 0.01 eV. The first transition at that point whose mean Kane energy is 1 eV or more lies 1.68 eV higher.", "Direct absorption that is under 1 per μm, but can still matter in a thick piece, begins at the least direct gap of 3.90 eV.", "Some polarisation reaches 1 per μm at 4.05 eV, but from 4.14 to 4.39 eV none does, and only at 4.62 eV do they all. The first polarisation lies at 17° from b and the last at 47° from a, 84° apart. In between, the strongest absorption falls back to 0.44 per μm, at 4.32 eV.", "Up to 11 eV, the mean ε₂, smoothed by 0.1 eV, has 5 peaks, of which the lowest in energy and the most prominent are 0.70 at 5.1 eV, 4.3 at 5.9 eV, 5.3 at 7.1 eV and 5.3 at 7.8 eV.", "A weaker band lies below the main absorption, and the onset at 1 per μm may be either's.", "If this gap lies between the filled and the empty d levels of Fe, HSE06 may overstate it, since in pyrite it sets such levels over 1 eV farther apart than GW does (Zhang and Jiang, 2021, Front. Chem. 9, 747972). The onsets would then be too high, and the index too low.", "The remaining notes are on the crystal's structure and ground state.", "Its volume ends 8% smaller than in the measured structure from which it began. The calculation leaves out thermal and zero-point expansion.", "An atom of Fe has a shortest bond of 1.90 Å, against 2.12 in the starting structure. So it may have ended in a lower spin state than the real crystal's, and then the structure, moments and gap aren't the real one's."], "on_the_method": {"known_error": "In our test on pyrite, in which so large a shift was set by d levels, this method put the edge of absorption over 1 eV too high."}}, "run_times": {"this_property": ["HSE06 single point with band energies (31 atoms, 40 k-points, bands at 6 k-points): 29 s on 16 vCPUs (AMD EPYC).", "r²SCAN+rVV10 single point with independent-particle optics (31 atoms, 54 k-points, 143 bands, k·p interpolation between the k-points): 45 s on 16 vCPUs (Intel Xeon).", "r²SCAN+rVV10 single point with independent-particle optics (31 atoms, 54 k-points, 1 k-point for the optics, 47 empty bands): 25 s on 16 vCPUs (Intel Xeon).", "Together these used 26 vCPU-minutes."]}}